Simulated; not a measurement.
{"formula": "Ca2SbO2Se2", "space_group": "C2/m", "property": "Bader charges", "method": {"name": "r²SCAN, with Bader's analysis of the density", "program": "our DFT code", "known_error": "In our tests on over 100 crystals, our DFT code's and VASP's mean charges of an element differed by 0.01 e in the median, and by about 0.3 e at most, in perchlorates, where our DFT code's match a calculation with all the electrons."}, "notes": ["A Bader charge is not an oxidation state: in a salt it's usually smaller, and in an alloy it also counts how the atoms share the space.", "Our own script averages the atoms' charges, and gives any maximum of the density on a bond between two like atoms of a non-metal or metalloid to those atoms.", "Electrons between the atoms, as in an electride, count as an atom's unless the density has a maximum there.", "The values leave out spin–orbit coupling."], "structure": {"cell": {"a": 12.221, "b": 3.776, "c": 7.177, "beta": 121.93}, "sites": [["Ca", "4i", 0.1959, 0, 0.7611], ["Sb", "2a", 0, 0, 0], ["O", "4i", 0.1908, 0, 0.0796], ["Se", "4i", 0.445, 0, 0.6797]], "relaxed_in": "r²SCAN", "starting_structure": "a calculated one from the Alexandria database"}, "values": {"mean_charges_e": {"Ca": 1.56, "Sb": 1.66, "O": -1.38, "Se": -1.01}, "mean_basin_volumes_Å3": {"Ca": 13.4, "Sb": 16.3, "O": 14.9, "Se": 33.7}}, "ground_state": {"method": "r²SCAN", "program": "our DFT code", "energy_above_hull_meV_per_atom": 131, "magnetic_order": "none"}, "run_times": {"this_property": ["Our DFT code, r²SCAN single point with Bader charges (7 atoms, 675 k-points): 12 s on 16 vCPUs (AMD EPYC)."]}}